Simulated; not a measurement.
{"subject": "A step of wet etching: the Si–N bond of Si(NHSiH₃)₃–NH₂, attacked in water by HF with acetic acid, with 3 further water molecules", "context": "The cluster is a free molecule that stands for one site of silicon nitride, with no lattice to hold it. The etchant is met in HF diluted with acetic acid. Clusters and etchants are crossed systematically, so this needn't be a workable etch, and one step's rate isn't a film's etch rate.", "cluster_smiles": "[SiH3]N[Si:1](N[SiH3])(N[SiH3])[NH2:2]", "etchant_smiles": "[FH:3].CC(O)=O", "numbered_atoms": "1 is the centre, 2 leaves it, and 3 or an atom like it attacks. Protons on N, O, S and halogens are free to move, so the names are of the starting forms.", "total_charge": 0, "method": {"search": "A learned potential (OrbMol-v2), with a correction for the solvent that we fitted to DFT, searched at random for the complexes, intermediates and saddles, with protons passing directly or by way of the other molecules. It kept only paths on which the named etchant breaks the named bond, though a water may bind the centre too, and which leave the cluster's other bonds whole. So an attack by another of the molecules, on another bond or on a capping group may be faster. Most of that search ran on a quicker network that we taught to copy the potential, which then refined the lowest. All structures are closed shells, so no path by way of radicals, or of the solid's own electrons and holes, was searched.", "structures_and_vibrations": "B3LYP-D4 in PySCF, in a C-PCM continuum of water with SMD's radii (but at least 2 Å for metals), then converged the lowest candidates, followed each saddle downhill to both its ends by relaxations in short steps, and gave the vibrations, by differences of its forces. Its basis is def2-SVP on H to F, and def2-TZVP on heavier atoms without the main groups' f functions, with diffuse functions on N, chalcogens and halogens. Every structure, vibration and energy here is from DFT or beyond. ", "energies": "Final energies are single points by PySCF, in the def2-TZVPD basis with density fitting, in SMD's continuum of water at 25 °C, with SMD18's radii for Br and I and at least 2 Å for each metal. Elements past Kr have def2's scalar-relativistic core potentials, and there is no other relativity, no spin–orbit coupling and no counterpoise correction. The second continuum is C-PCM, with 1.2 times the van der Waals radii (1.32 Å for H, and at least 2.4 Å for metals) and no surface tensions. The values in a vacuum are on the same structures. There most ions with two or more negative charges don't bind their last electrons, which only the basis holds in. CCSD(T) is a composite estimate of its basis limit in a vacuum, with ωB97M-V's solvation energy added: Hartree–Fock in quadruple zeta, MP2's correlation extrapolated from triple and quadruple zeta (both by PySCF), and Psi4's DLPNO-CCSD(T) less its local MP2 in triple zeta, with its normal cut-offs, but for a tight one on pairs and looser ones on triples. The bases are jun-cc-pV(n+d)Z for H, B to F and Al to Cl, cc-pwCVnZ for the d block, and aug-cc-pwCVnZ less its highest diffuse shell for the heavier p block, with core potentials from Cu on. The d block's outer cores and the heavier p block's d shells are correlated, and other cores are frozen. On 14 small reactions of ours, the local approximation was 0.014 eV (0.6% of their mean size) from canonical CCSD(T) on average, and at most 0.04 eV (3%), and bound every complex a little too weakly.", "charges_and_bond_orders": "Charges, Wiberg's bond orders (both in intrinsic atomic orbitals) and frontier levels are ωB97M-V's in SMD. Atoms are numbered by their lines in that point's own structure, and angles are in degrees.", "free_energies": "A free energy adds to each method's energy the zero-point and thermal terms of a rigid rotor and harmonic oscillator, with Grimme's free-rotor entropy for soft modes, at 1 mol/L. Each state is the lowest arrangement that was found for it, with no symmetry number or entropy of conformers, so values are for one bond. Changes of conformer and of hydrogen bonds, the moves of protons away from an intermediate's centre or within the reactants' and products' complexes, and a metal's uptake of water are all taken to be fast.", "barriers_and_rates": "The barrier is the largest rise in free energy along the path, from the separate reactants, their complex, or any intermediate that is reached before that rise's top. B3LYP-D4, with estimated thermal terms, judges which minima off the path are so reached. But where such a minimum seemed deep enough to raise the barrier, and its way in lay within about 30 kJ/mol of that top, ωB97M-V at 25 °C settles it for all methods. Every method's barrier is along the path that is lowest by ωB97M-V, which needn't be its own lowest. Rates are Eyring's, with no tunnelling or recrossing. The continuum is that of pure water at 25 °C at every temperature, which is a rough stand-in for a hot or concentrated bath, and its own entropy is counted in the energy. Bringing molecules together costs a gas's entropy here, so a barrier from the separate reactants probably grows too fast with temperature, by roughly 15 kJ/mol in 100 K, and these rates give no reliable activation energy."}, "known_errors": "These calculations missed their check against measurements, in every method. On 31 measured rates of molecules in water, ωB97M-V's barriers are 13 kJ/mol (17%) off on average, which is over a hundredfold in rate. It orders 49 of 53 clearly different pairs of molecules' rates rightly, but its differences are about as far off as the measured ones are large. Against 19 etch rates of Si, Ge and their compounds, each taken as one site's barrier, it's 27 kJ/mol (30%) off, and orders only 16 of 21 clear pairs rightly, so it doesn't predict selectivities. Its 22 activation energies are 30 kJ/mol (51%) too low on average. No molecule tested an oxidation, fluoride's attack on Si, or any bond of Si or Ge but Si–O, and nothing tested HfO₂, ZrO₂, a low-k film or any III–V compound but AlN. For Si–N bonds, ωB97M-V's barriers are 38 kJ/mol (40%) too low on average against six etch rates of silicon nitride, and they wrongly make it faster than silica in dilute HF. In our own tests, three new searches in place of the one, with an earlier and less thorough way of following them up, moved 102 barriers by 4 kJ/mol (6%) on average, 13 of them by over 10, and by at most 26. Converging and vibrating the structures again in a triple-zeta basis on every atom moved 21 smaller cases' barriers by 1.2 kJ/mol (1.4%) on average, and by at most 4. The forces leave out the grid's response. Adding it, on a finer grid, moved 34 structures' free energies by 0.3 kJ/mol on average (0.4% of a typical barrier), and by at most 3.", "separate_reactants": {"about": "The zero of every level is the cluster alone at 1 mol/L, and the etchant together with its waters at 1 mol/L, each in the continuum. That leaves out the coming together of C₂H₄O₂ and HF from a dilute bath, whose free energy is +5 kJ/mol by ωB97M-V at 1 mol/L, from three waters round each.", "cluster": {"centre": "Si2", "centre's_charge": 1.76, "centre's_neighbours": [{"atoms": "Si2–N1", "group": "NH₂, which leaves", "length_ang": 1.716, "bond_order": 0.82, "charge": -1.05, "hydrogen_bonds_accepted": 0}, {"atoms": "Si2–N3", "group": "NH(Si)", "length_ang": 1.729, "bond_order": 0.73, "charge": -1.2, "hydrogen_bonds_accepted": 0, "angle_from_the_leaving_atom": 116}, {"atoms": "Si2–N5", "group": "NH(Si)", "length_ang": 1.72, "bond_order": 0.76, "charge": -1.19, "hydrogen_bonds_accepted": 0, "angle_from_the_leaving_atom": 109}, {"atoms": "Si2–N7", "group": "NH(Si)", "length_ang": 1.724, "bond_order": 0.75, "charge": -1.2, "hydrogen_bonds_accepted": 0, "angle_from_the_leaving_atom": 110}], "highest_filled_eV": -9.426, "lowest_empty_eV": 0.859}, "etchant_with_its_waters": {"molecules": "C₂H₄O₂ + HF + 3 H₂O", "highest_filled_eV": -10.749}}, "mechanism": "associative: the centre takes a new group, and the bond breaks afterwards", "lowest_path_found": [{"point": "the reactants' complex", "molecules": "Si₄H₁₅N₄⁺ + C₂H₄O₂ + F⁻ + 3 H₂O", "free_energy_at_25_C_kJ_per_mol": {"ωB97M-V": -13.0, "PBE0-D3(BJ)": -17.5, "r²SCAN-D4": -16.7, "LC-ωPBE-D3(BJ)": -18.3, "ωB97M-V in C-PCM": -2.9}, "energy_without_thermal_terms_by_ωB97M-V_kJ_per_mol": -75.4, "centre": "Si3", "centre's_charge": 1.77, "centre's_neighbours": [{"atoms": "Si3–N8", "group": "NH₃, which leaves", "length_ang": 1.822, "bond_order": 0.58, "charge": -0.8, "hydrogen_bonds_accepted": 0}, {"atoms": "Si3–N2", "group": "NH(Si)", "length_ang": 1.695, "bond_order": 0.83, "charge": -1.2, "hydrogen_bonds_accepted": 0, "angle_from_the_leaving_atom": 105}, {"atoms": "Si3–N4", "group": "NH(Si)", "length_ang": 1.704, "bond_order": 0.8, "charge": -1.19, "hydrogen_bonds_accepted": 0, "angle_from_the_leaving_atom": 107}, {"atoms": "Si3–N6", "group": "NH(Si)", "length_ang": 1.7, "bond_order": 0.82, "charge": -1.19, "hydrogen_bonds_accepted": 0, "angle_from_the_leaving_atom": 108}]}, {"point": "saddle 1", "what": "Between the two ends of its descents, Si3–F9 forms.", "unstable_mode_per_cm": "119i", "that_mode_mostly_changes": ["Si3–F9"], "free_energy_at_25_C_kJ_per_mol": {"ωB97M-V": 7.2, "PBE0-D3(BJ)": 11.6, "r²SCAN-D4": 7.0, "LC-ωPBE-D3(BJ)": 8.5, "ωB97M-V in C-PCM": 20.4}, "energy_without_thermal_terms_by_ωB97M-V_kJ_per_mol": -67.1, "centre": "Si3", "centre's_charge": 1.74, "centre's_neighbours": [{"atoms": "Si3–N8", "group": "NH₃, which leaves", "length_ang": 1.845, "bond_order": 0.55, "charge": -0.78, "hydrogen_bonds_accepted": 0}, {"atoms": "Si3–N2", "group": "NH(Si)", "length_ang": 1.711, "bond_order": 0.81, "charge": -1.17, "hydrogen_bonds_accepted": 0, "angle_from_the_leaving_atom": 112}, {"atoms": "Si3–N4", "group": "NH(Si)", "length_ang": 1.711, "bond_order": 0.82, "charge": -1.17, "hydrogen_bonds_accepted": 0, "angle_from_the_leaving_atom": 114}, {"atoms": "Si3–N6", "group": "NH(Si)", "length_ang": 1.763, "bond_order": 0.69, "charge": -1.18, "hydrogen_bonds_accepted": 0, "angle_from_the_leaving_atom": 98}, {"atoms": "Si3–F9", "group": "F", "length_ang": 2.203, "bond_order": 0.21, "charge": -0.63, "hydrogen_bonds_accepted": 2, "angle_from_the_leaving_atom": 78}]}, {"point": "intermediate 1", "what": "an adduct", "molecules": "Si₄H₁₅N₄F + C₂H₄O₂ + 3 H₂O", "free_energy_at_25_C_kJ_per_mol": {"ωB97M-V": -46.6, "PBE0-D3(BJ)": -40.7, "r²SCAN-D4": -48.9, "LC-ωPBE-D3(BJ)": -45.4, "ωB97M-V in C-PCM": -32.1}, "energy_without_thermal_terms_by_ωB97M-V_kJ_per_mol": -132.9, "centre": "Si3", "centre's_charge": 1.74, "centre's_neighbours": [{"atoms": "Si3–N8", "group": "NH₃, which leaves", "length_ang": 1.972, "bond_order": 0.46, "charge": -0.77, "hydrogen_bonds_accepted": 0}, {"atoms": "Si3–N2", "group": "NH(Si)", "length_ang": 1.733, "bond_order": 0.77, "charge": -1.17, "hydrogen_bonds_accepted": 0, "angle_from_the_leaving_atom": 90}, {"atoms": "Si3–N4", "group": "NH(Si)", "length_ang": 1.752, "bond_order": 0.73, "charge": -1.16, "hydrogen_bonds_accepted": 1, "angle_from_the_leaving_atom": 91}, {"atoms": "Si3–N6", "group": "NH(Si)", "length_ang": 1.768, "bond_order": 0.69, "charge": -1.14, "hydrogen_bonds_accepted": 1, "angle_from_the_leaving_atom": 90}, {"atoms": "Si3–F9", "group": "F", "length_ang": 1.745, "bond_order": 0.43, "charge": -0.61, "hydrogen_bonds_accepted": 0, "angle_from_the_leaving_atom": 179}]}, {"point": "saddle 2", "what": "Between the two ends of its descents, Si3–N8 breaks.", "unstable_mode_per_cm": "108i", "that_mode_mostly_changes": ["Si3–N8"], "free_energy_at_25_C_kJ_per_mol": {"ωB97M-V": -22.8, "PBE0-D3(BJ)": -10.4, "r²SCAN-D4": -18.2, "LC-ωPBE-D3(BJ)": -16.4, "ωB97M-V in C-PCM": -7.8}, "energy_without_thermal_terms_by_ωB97M-V_kJ_per_mol": -87.1, "centre": "Si3", "centre's_charge": 1.81, "centre's_neighbours": [{"atoms": "Si3–N8", "group": "NH₃, which leaves", "length_ang": 2.697, "bond_order": 0.13, "charge": -0.83, "hydrogen_bonds_accepted": 0}, {"atoms": "Si3–N2", "group": "NH(Si)", "length_ang": 1.711, "bond_order": 0.79, "charge": -1.18, "hydrogen_bonds_accepted": 0, "angle_from_the_leaving_atom": 84}, {"atoms": "Si3–N4", "group": "NH(Si)", "length_ang": 1.728, "bond_order": 0.75, "charge": -1.17, "hydrogen_bonds_accepted": 1, "angle_from_the_leaving_atom": 78}, {"atoms": "Si3–N6", "group": "NH(Si)", "length_ang": 1.707, "bond_order": 0.79, "charge": -1.17, "hydrogen_bonds_accepted": 0, "angle_from_the_leaving_atom": 81}, {"atoms": "Si3–F9", "group": "F", "length_ang": 1.665, "bond_order": 0.54, "charge": -0.6, "hydrogen_bonds_accepted": 0, "angle_from_the_leaving_atom": 172}]}, {"point": "the products' complex", "molecules": "Si₄H₁₂N₃F + C₂H₃O₂⁻ + NH₄⁺ + 3 H₂O", "free_energy_at_25_C_kJ_per_mol": {"ωB97M-V": -70.2, "PBE0-D3(BJ)": -70.2, "r²SCAN-D4": -74.1, "LC-ωPBE-D3(BJ)": -67.2, "ωB97M-V in C-PCM": -61.8}, "energy_without_thermal_terms_by_ωB97M-V_kJ_per_mol": -138.3, "centre": "Si3", "centre's_charge": 1.83, "centre's_neighbours": [{"atoms": "Si3–N8", "group": "NH₄, which leaves", "length_ang": 4.496, "bond_order": 0, "charge": -0.62, "hydrogen_bonds_accepted": 0}, {"atoms": "Si3–N2", "group": "NH(Si)", "length_ang": 1.699, "bond_order": 0.8, "charge": -1.2, "hydrogen_bonds_accepted": 0}, {"atoms": "Si3–N4", "group": "NH(Si)", "length_ang": 1.697, "bond_order": 0.82, "charge": -1.2, "hydrogen_bonds_accepted": 0}, {"atoms": "Si3–N6", "group": "NH(Si)", "length_ang": 1.706, "bond_order": 0.79, "charge": -1.19, "hydrogen_bonds_accepted": 0}, {"atoms": "Si3–F9", "group": "F", "length_ang": 1.642, "bond_order": 0.58, "charge": -0.58, "hydrogen_bonds_accepted": 1}]}], "barrier": {"at_25_C_kJ_per_mol": {"ωB97M-V": 23.8, "PBE0-D3(BJ)": 30.3, "r²SCAN-D4": 30.7, "LC-ωPBE-D3(BJ)": 29.0, "ωB97M-V in C-PCM": 24.3}, "range_over_the_methods_kJ_per_mol": 6.9, "that_range_as_percent_of_ωB97M-V's_barrier": 29, "by_ωB97M-V_it_runs": "from intermediate 1 to saddle 2", "its_parts_by_ωB97M-V_kJ_per_mol": {"energy_in_a_vacuum": 51.9, "the_continuum": -6.1, "zero_point_energy": -14.1, "thermal_enthalpy": 5.2, "minus_T_times_entropy": -13.0}, "the_same_rise_by_the_structures'_B3LYP-D4_kJ_per_mol": 22.9}, "rates": [{"celsius": 25, "barrier_by_ωB97M-V_kJ_per_mol": 23.8, "log10_of_the_rate_per_second_with_1_mol_per_L_of_etchant_with_its_parts_together": {"ωB97M-V": 8.6, "PBE0-D3(BJ)": 7.5, "r²SCAN-D4": 7.4, "LC-ωPBE-D3(BJ)": 7.7, "ωB97M-V in C-PCM": 8.5}}, {"celsius": 80, "barrier_by_ωB97M-V_kJ_per_mol": 21.9, "log10_of_the_rate_per_second_with_1_mol_per_L_of_etchant_with_its_parts_together": {"ωB97M-V": 9.6, "PBE0-D3(BJ)": 8.4, "r²SCAN-D4": 8.6, "LC-ωPBE-D3(BJ)": 8.8, "ωB97M-V in C-PCM": 8.2}}], "other_minima": [{"point": "intermediate 2", "what": "an adduct", "molecules": "Si₄H₁₆N₄F⁺ + C₂H₃O₂⁻ + 3 H₂O", "free_energy_at_25_C_kJ_per_mol": {"ωB97M-V": -42.6, "PBE0-D3(BJ)": -36.9, "r²SCAN-D4": -45.3, "LC-ωPBE-D3(BJ)": -41.7, "ωB97M-V in C-PCM": -26.2}, "energy_without_thermal_terms_by_ωB97M-V_kJ_per_mol": -128.4, "centre": "Si3", "centre's_charge": 1.76, "centre's_neighbours": [{"atoms": "Si3–N8", "group": "NH₃, which leaves", "length_ang": 1.965, "bond_order": 0.47, "charge": -0.77, "hydrogen_bonds_accepted": 0}, {"atoms": "Si3–N2", "group": "NH(Si)", "length_ang": 1.72, "bond_order": 0.8, "charge": -1.17, "hydrogen_bonds_accepted": 0, "angle_from_the_leaving_atom": 90}, {"atoms": "Si3–N4", "group": "NH(Si)", "length_ang": 1.719, "bond_order": 0.81, "charge": -1.17, "hydrogen_bonds_accepted": 0, "angle_from_the_leaving_atom": 91}, {"atoms": "Si3–N6", "group": "NH₂(Si)", "length_ang": 1.861, "bond_order": 0.54, "charge": -0.96, "hydrogen_bonds_accepted": 0, "angle_from_the_leaving_atom": 88}, {"atoms": "Si3–F9", "group": "F", "length_ang": 1.728, "bond_order": 0.45, "charge": -0.6, "hydrogen_bonds_accepted": 0, "angle_from_the_leaving_atom": 176}]}], "net_reaction": {"about": "That bond's reaction with the neutral reagent, between separate molecules in the continuum with no explicit water, each at 1 mol/L but for water, which is pure. Against eight measured equilibria, ωB97M-V's net reactions are 28 kJ/mol (109%) too favourable for the four in which HF replaces a borate's OH, and 6 (47%) off on average for the rest. Against the NBS tables (Wagman et al., J. Phys. Chem. Ref. Data 11, Suppl. 2, 1982), ωB97M-V in SMD hydrates a lone HF 14 kJ/mol (43%) too weakly, and a water 4 kJ/mol (16%) too strongly, which by itself makes the side with HF too high.", "smiles": "F + N[Si](N[SiH3])(N[SiH3])N[SiH3] >> F[Si](N[SiH3])(N[SiH3])N[SiH3] + N", "free_energy_at_25_C_kJ_per_mol": {"ωB97M-V": -90.6, "PBE0-D3(BJ)": -86.0, "r²SCAN-D4": -94.6, "LC-ωPBE-D3(BJ)": -86.3, "CCSD(T)": -90.5, "ωB97M-V in C-PCM": -92.6}, "energy_without_thermal_terms_by_ωB97M-V_kJ_per_mol": -89.8}, "other_saddles_or_held_points": {"about": "These are the structures' own B3LYP-D4 energies, with no thermal terms, above the reactants' complex. None is on the paths above.", "list": [{"between": ["intermediate 2", "intermediate 1"], "is_a_saddle": true, "energy_kJ_per_mol": -9.9, "changing_bonds_ang": ["N–H 1.35", "O–H 1.18"]}, {"between": ["the products' complex", "intermediate 2"], "is_a_saddle": true, "energy_kJ_per_mol": 21.6, "changing_bonds_ang": ["Si–N 2.80"]}]}, "starts_in_the_search": 8779, "series": ["Si–NH₂, with NH₂ or NHSiH₃ on the centre, in which what changes is the number of NHSiH₃ groups on the centre", "Si(NHSiH₃)₃–NH₂ with each etchant"], "structures_ang": {"the separate cluster": ["N -1.683 1.967 0.838", "Si -0.598 0.756 0.290", "N 0.693 1.296 -0.725", "Si 1.184 0.576 -2.216", "N 0.126 0.011 1.661", "Si 1.791 -0.418 1.836", "N -1.451 -0.433 -0.621", "Si -1.485 -2.130 -0.303", "H -1.323 2.717 1.427", "H -2.371 2.342 0.186", "H 1.184 2.150 -0.459", "H 2.419 1.266 -2.667", "H 1.474 -0.873 -2.068", "H 0.166 0.707 -3.294", "H -0.473 -0.176 2.466", "H 2.691 0.764 1.925", "H 2.274 -1.250 0.705", "H 1.926 -1.196 3.094", "H -2.026 -0.116 -1.403", "H -2.265 -2.776 -1.390", "H -2.129 -2.464 0.996", "H -0.123 -2.722 -0.276"], "the reactants' complex": ["Si -0.037 1.393 3.464", "N -0.410 0.974 1.828", "Si -0.405 -0.560 1.108", "N 1.133 -0.983 0.509", "Si 2.567 -0.010 0.587", "N -0.997 -1.826 2.076", "Si -0.158 -3.277 2.529", "N -1.503 -0.400 -0.337", "F -1.455 2.878 0.016", "C 1.800 2.218 -3.234", "C 0.609 2.050 -2.335", "O 0.322 3.080 -1.592", "O -0.036 0.991 -2.293", "O -3.640 1.452 0.241", "O -1.036 -2.940 -1.630", "O 0.928 -1.507 -2.925", "H 0.605 0.224 4.110", "H 0.892 2.551 3.504", "H -1.248 1.762 4.244", "H -0.727 1.750 1.219", "H 1.210 -1.829 -0.058", "H 3.678 -0.814 0.024", "H 2.451 1.254 -0.181", "H 2.883 0.352 1.992", "H -1.936 -1.721 2.465", "H 0.272 -4.046 1.332", "H 1.053 -2.996 3.340", "H -1.097 -4.100 3.327", "H -2.436 0.002 -0.119", "H -1.070 0.227 -1.048", "H -0.489 2.933 -0.910", "H 2.702 1.992 -2.640", "H 1.751 1.516 -4.075", "H 1.882 3.253 -3.592", "H -1.608 -1.326 -0.796", "H -4.252 1.647 -0.484", "H -2.878 2.077 0.116", "H -0.294 -2.506 -2.119", "H -0.606 -3.531 -0.993", "H 0.631 -0.577 -2.786", "H 0.951 -1.626 -3.886"], "saddle 1": ["Si 2.993 -1.870 0.156", "N 2.107 -0.384 0.173", "Si 0.639 -0.127 1.014", "N 0.352 1.132 2.136", "Si -0.227 0.938 3.754", "N 0.653 -1.514 2.102", "Si -0.252 -2.954 2.369", "N -0.833 -0.593 0.003", "F 0.497 1.576 -0.376", "C 1.061 0.024 -4.755", "C 0.559 0.313 -3.372", "O 1.223 1.258 -2.743", "O -0.393 -0.281 -2.857", "O -1.803 2.828 -0.334", "O -3.142 0.830 0.962", "O -2.763 1.415 -2.572", "H 2.163 -3.033 -0.251", "H 4.083 -1.704 -0.840", "H 3.611 -2.201 1.465", "H 2.425 0.336 -0.471", "H 0.376 2.085 1.779", "H -0.455 2.303 4.295", "H -1.512 0.193 3.822", "H 0.738 0.240 4.641", "H 1.414 -1.429 2.782", "H 0.646 -4.132 2.488", "H -1.080 -2.904 3.604", "H -1.168 -3.164 1.218", "H -1.697 -0.114 0.343", "H -0.706 -0.343 -0.995", "H 0.886 1.389 -1.785", "H 2.088 -0.367 -4.688", "H 0.416 -0.707 -5.257", "H 1.104 0.958 -5.336", "H -1.034 -1.599 0.025", "H -1.715 3.785 -0.218", "H -0.885 2.454 -0.323", "H -2.761 1.676 0.628", "H -3.111 0.898 1.928", "H -2.014 0.802 -2.688", "H -2.484 1.985 -1.825"], "intermediate 1": ["Si -0.957 -3.128 -1.335", "N -0.823 -2.013 -0.023", "Si -1.015 -0.293 -0.112", "N -2.527 0.505 0.271", "Si -3.934 0.458 -0.751", "N 0.362 0.685 -0.635", "Si 0.445 1.457 -2.198", "N -0.414 -0.113 1.757", "F -1.523 -0.438 -1.775", "C 3.841 -2.617 0.489", "C 2.867 -1.478 0.500", "O 2.381 -1.176 -0.687", "O 2.529 -0.881 1.525", "O 2.529 1.957 1.541", "O -1.849 3.337 0.360", "O 0.000 2.799 2.386", "H -2.329 -3.226 -1.896", "H -0.593 -4.468 -0.800", "H -0.037 -2.829 -2.463", "H -0.515 -2.427 0.854", "H -2.755 0.604 1.261", "H -3.770 1.303 -1.958", "H -4.320 -0.908 -1.187", "H -5.058 1.012 0.049", "H 0.785 1.268 0.089", "H 0.708 0.473 -3.273", "H -0.766 2.241 -2.548", "H 1.593 2.400 -2.138", "H -0.406 0.867 2.087", "H -0.993 -0.647 2.412", "H 1.653 -0.465 -0.635", "H 4.572 -2.484 -0.323", "H 3.286 -3.547 0.285", "H 4.349 -2.700 1.457", "H 0.552 -0.455 1.857", "H 2.527 0.977 1.514", "H 2.908 2.231 0.692", "H -2.075 2.387 0.219", "H -1.561 3.660 -0.506", "H 0.889 2.603 2.018", "H -0.556 3.071 1.622"], "saddle 2": ["Si -1.360 -2.407 2.096", "N -0.989 -2.002 0.462", "Si -1.195 -0.538 -0.400", "N -2.436 0.507 0.196", "Si -4.092 0.503 -0.344", "N 0.191 0.116 -1.151", "Si 0.431 0.434 -2.832", "N -0.008 0.567 1.755", "F -1.977 -1.012 -1.792", "C 2.757 -2.236 -0.744", "C 2.603 -2.224 0.752", "O 2.387 -3.235 1.409", "O 2.681 -1.054 1.373", "O -1.248 3.099 -0.589", "O 1.424 3.240 0.065", "O 3.141 1.131 0.016", "H -2.508 -1.587 2.552", "H -0.238 -2.183 3.045", "H -1.719 -3.847 2.171", "H -0.469 -2.715 -0.055", "H -2.317 0.812 1.160", "H -4.844 1.409 0.560", "H -4.196 1.009 -1.734", "H -4.722 -0.842 -0.297", "H -1.666 2.239 -0.355", "H 0.538 -0.803 -3.651", "H -0.669 1.247 -3.409", "H 1.705 1.184 -2.963", "H -0.508 0.665 2.641", "H 0.837 0.030 1.955", "H 0.979 0.358 -0.556", "H 1.773 -2.001 -1.182", "H 3.066 -3.233 -1.080", "H 3.466 -1.471 -1.088", "H 0.298 1.506 1.491", "H 1.463 3.736 0.896", "H -1.772 3.766 -0.122", "H 0.460 3.167 -0.147", "H 2.492 1.881 0.046", "H 2.848 -0.262 0.767", "H 3.393 1.043 -0.916"], "the products' complex": ["Si -3.105 -1.219 -0.369", "N -1.649 -0.473 0.184", "Si -0.605 -0.912 1.450", "N 0.973 -0.308 1.288", "Si 1.783 0.814 2.326", "N -1.283 -0.461 2.950", "Si -2.612 0.628 3.183", "N 0.135 -0.882 -2.984", "F -0.505 -2.550 1.422", "C -0.216 3.215 -0.125", "C 0.331 2.226 -1.137", "O -0.505 1.436 -1.679", "O 1.567 2.234 -1.397", "O 0.622 -3.131 -1.260", "O 2.805 -1.564 -0.755", "O 2.770 0.285 -2.747", "H -3.537 -2.212 0.644", "H -2.916 -1.917 -1.670", "H -4.182 -0.214 -0.560", "H -1.287 0.274 -0.430", "H 1.566 -0.714 0.552", "H 2.155 0.224 3.642", "H 0.939 2.000 2.605", "H 3.029 1.243 1.645", "H -0.850 -0.823 3.801", "H -3.882 0.091 2.628", "H -2.368 1.942 2.537", "H -2.774 0.824 4.644", "H 1.087 -0.744 -3.352", "H 0.145 -1.698 -2.336", "H 3.603 0.637 -3.092", "H -0.785 2.673 0.646", "H -0.919 3.896 -0.630", "H 0.582 3.801 0.349", "H -0.518 -1.055 -3.753", "H -0.125 0.007 -2.473", "H 0.139 -3.191 -0.420", "H 1.471 -2.685 -1.027", "H 3.703 -1.841 -0.520", "H 2.314 1.051 -2.287", "H 2.902 -0.909 -1.493"], "intermediate 2": ["Si -0.781 -3.309 -0.640", "N -0.769 -1.939 0.420", "Si -1.392 -0.372 0.082", "N -2.933 0.289 0.461", "Si -4.392 0.133 -0.464", "N -0.232 0.775 -0.814", "Si -0.524 1.125 -2.565", "N -0.638 0.308 1.764", "F -1.973 -0.919 -1.450", "C 2.875 -2.452 0.623", "C 2.406 -1.018 0.492", "O 2.232 -0.537 -0.668", "O 2.213 -0.356 1.558", "O 2.412 2.329 1.575", "O 3.229 2.036 -1.125", "O -0.034 3.155 0.746", "H -0.053 -3.061 -1.910", "H -2.149 -3.771 -0.983", "H -0.092 -4.410 0.081", "H -0.304 -2.101 1.311", "H -3.049 0.770 1.351", "H -4.321 0.807 -1.784", "H -4.778 -1.282 -0.697", "H -5.467 0.781 0.331", "H -0.166 1.687 -0.304", "H -0.180 -0.072 -3.352", "H -1.921 1.559 -2.738", "H 0.398 2.235 -2.893", "H -0.775 1.317 1.891", "H -1.063 -0.150 2.577", "H 0.737 0.364 -0.735", "H 3.945 -2.447 0.891", "H 2.750 -3.005 -0.317", "H 2.334 -2.958 1.435", "H 0.381 0.135 1.820", "H 2.341 1.334 1.589", "H 2.840 2.582 2.406", "H 3.087 2.381 -0.222", "H 2.886 1.118 -1.045", "H 0.878 2.980 1.091", "H 0.040 3.958 0.210"]}, "run_times": ["search by a learned potential (OrbMol-v2) plus a model of solvation (41 atoms): 1,052 s on 32 vCPUs (AMD EPYC).", "convergence of saddles, with the descents to their ends, by B3LYP-D4 in C-PCM water, in PySCF, 4 runs (41 atoms): 1,668 to 3,592 s each on 16 vCPUs (AMD EPYC, Intel Xeon).", "relaxation of the lowest candidates by B3LYP-D4 in C-PCM water, in PySCF, 4 runs (41 atoms): 928 to 1,328 s each on 16 vCPUs (AMD EPYC, Intel Xeon).", "vibrations by B3LYP-D4 in C-PCM water, in PySCF, 12 runs (41 atoms): 1,016 to 1,495 s each on 32 vCPUs (AMD EPYC, Intel Xeon).", "def2-TZVPD single points in PySCF, in four functionals in SMD water, and in ωB97M-V also in C-PCM and a vacuum, 8 runs (41 atoms): 429 to 1,371 s each on 16 vCPUs (AMD EPYC, Intel Xeon).", "search by a learned potential (OrbMol-v2) plus a model of solvation, 3 runs (19 to 22 atoms): 217 to 799 s each on 16 vCPUs (AMD EPYC, Intel Xeon).", "relaxation of the lowest candidates by B3LYP-D4 in C-PCM water, in PySCF, 2 runs (20 to 22 atoms): 279 to 413 s each on 8 vCPUs (AMD EPYC).", "vibrations by B3LYP-D4 in C-PCM water, in PySCF, 3 runs (19 to 22 atoms): 214 to 444 s each on 16 vCPUs (AMD EPYC).", "relaxation of the lowest candidates by B3LYP-D4 in C-PCM water, in PySCF, 3 runs (2 to 19 atoms): 12 to 205 s each on 4 vCPUs (AMD EPYC, Intel Xeon).", "search by a learned potential (OrbMol-v2) plus a model of solvation, 2 runs (2 to 4 atoms): 11 to 14 s each on 4 vCPUs (AMD EPYC).", "vibrations by B3LYP-D4 in C-PCM water, in PySCF, 2 runs (2 to 4 atoms): 7 to 12 s each on 4 vCPUs (AMD EPYC).", "def2-TZVPD single points in PySCF, in four functionals in SMD water, and in ωB97M-V also in C-PCM and a vacuum, 5 runs (2 to 22 atoms): 11 to 417 s each on 4 vCPUs (AMD EPYC)."]}